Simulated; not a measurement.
{"formula": "Ge", "space_group": "Fd-3m", "property": "a first look at the phonon spectrum and its stability", "method": {"name": "harmonic phonons in a learned potential, starting from the crystal as relaxed in r²SCAN", "program": "the learned potential PET-MAD", "settings": {"potential": "PET-MAD"}, "run_in": "PET-MAD", "by_quantity": ["standard entropy: PET-MAD, harmonic, on a structure that the potential relaxed and DFT didn't, at 298 K", "heat capacity: PET-MAD, harmonic, at constant volume, on a structure that the potential relaxed and DFT didn't, at 298 K", "highest phonon at Γ without LO–TO splitting: PET-MAD, harmonic, on a structure that the potential relaxed and DFT didn't"], "in_general": "The potential, and not DFT, relaxes the crystal. Force constants come from moving each atom in a supercell. A potential has no electric fields or spins, so the LO–TO splitting is missing. In PET-MAD, 14 of 217 non-magnetic crystals known at room temperature have imaginary modes, and nine in ten of the stable ones' entropies lie within 8% of measured ones (CRC Handbook; Robie and Hemingway, 1995). The potential gives the forces, and no DFT is run. Our own scripts relax the crystal, and find the force constants and frequencies at the calculated wavevectors. phonopy interpolates, and the scripts sum over its modes."}, "notes": ["Dispersion: every mode's frequency in cm⁻¹ along three lines from Γ, in the reciprocal axes of the conventional cell, up to the wave that doubles the primitive cell. A point with * is interpolated."], "values": {"has_no_imaginary_phonon_by_a_learned_potential": true, "lowest_optical_phonon_at_Γ_(negative_if_imaginary)_by_a_learned_potential_in_cm⁻¹": 286, "highest_phonon_at_Γ_without_the_LO_shift_by_a_learned_potential_in_cm⁻¹": 286, "lowest_phonon_among_the_waves_that_double_the_cell_(negative_if_imaginary)_by_a_learned_potential_in_cm⁻¹": 59, "most_imaginary_phonon_(negative_or_0_if_there_is_none)_by_a_learned_potential_in_cm⁻¹": 0, "top_of_the_phonon_spectrum_by_a_learned_potential_in_cm⁻¹": 286, "mean_phonon_frequency_by_a_learned_potential_in_cm⁻¹": 182, "ratio_of_the_lowest_phonon_gap's_upper_edge_to_its_lower_(1_if_there_is_no_gap)_by_a_learned_potential": 1, "zero-point_energy_by_a_learned_potential_in_meV_per_atom": 33.9, "vibrational_entropy_at_298_K_by_a_learned_potential_in_J/(K·mol_of_atoms)": 32.6, "harmonic_heat_capacity_at_298_K_by_a_learned_potential_in_J/(K·mol_of_atoms)": 23.1}, "structure": {"origin_choice": 2, "cell": {"a": 5.673}, "sites": [["Ge", "8a", 0.125, 0.125, 0.125]], "relaxed_in": "r²SCAN", "starting_structure": "a measured one from the Crystallography Open Database"}, "notes_on_the_results": {"notes": ["Harmonic phonons in the learned potential PET-MAD, which learned r²SCAN, from moving each atom in a supercell at least 16 Å across. The potential itself relaxed the crystal, to 22.97 Å³ per atom, and every value here is for that structure, which DFT didn't relax.", "Stability: no mode is imaginary at the wavevectors that were calculated, and the interpolation finds none between them, though it can miss a weak instability to a uniform strain.", "At Γ the optical modes are at 286 (×3) cm⁻¹. No mode elsewhere is higher.", "On the zone's boundary, where a wave doubles the cell, the lowest mode at each point is 59 cm⁻¹ at L and 77 cm⁻¹ at X. The softest moves the atoms mostly across the wavevector.", "The spectrum has no gap wider than 6 cm⁻¹.", "The mean frequency is 182 cm⁻¹. At 298 K the root-mean-square displacement along one axis is 0.094 Å.", "The zero-point energy is 33.9 meV per atom, and the vibrational free energy, with it, is −18 meV per atom at 298 K, −149 at 600 K and −382 at 1000 K. At 298 K the entropy is 32.6 and the heat capacity at constant volume 23.1 J/(K·mol of atoms), which is 93% of 3R. These leave out anharmonicity, thermal expansion and any part of the electrons or spins.", "Along (ζ, 0, 0), ζ = 0: 0 (×3), 286 (×3); ζ = 1/4*: 37 (×2), 64, 281 (×2), 283; ζ = 1/2: 65 (×2), 124, 268 (×2), 272; ζ = 3/4*: 76 (×2), 178, 252, 258 (×2); ζ = 1: 77 (×2), 221 (×2), 257 (×2).", "Along (ζ, ζ, 0), ζ = 0: as above; ζ = 1/4*: 42, 57, 90, 276, 279, 279; ζ = 1/2: 72, 103, 152, 234, 268, 272; ζ = 3/4*: 82, 108, 195, 204, 259, 266; ζ = 1: 77 (×2), 221 (×2), 257 (×2).", "Along (ζ, ζ, ζ), ζ = 0: as above; ζ = 1/8*: 28 (×2), 60, 283, 283 (×2); ζ = 1/4: 49 (×2), 121, 272, 277 (×2); ζ = 3/8*: 57 (×2), 176, 252, 272 (×2); ζ = 1/2: 59 (×2), 214, 226, 271 (×2)."]}, "run_times": {"this_calculation": ["The learned potential PET-MAD, relaxation, and finite-displacement phonons in a supercell (128 atoms, 12 displacements): 11 s on 4 vCPUs (AMD EPYC).", "phonopy, phonon spectrum and thermal properties from given force constants (2 atoms): 2 s on 4 vCPUs (Intel Xeon).", "phonopy, phonon dispersion from given force constants (2 atoms): 2 s on 4 vCPUs (Intel Xeon).", "Together these used 60 vCPU-seconds."]}}